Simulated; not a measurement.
{"series": "Ions by the loss of H from PHClₙ, in the gas", "what_changes": "the number of Cl ligands, n", "about": "These values are gathered from the members' own records, and the series may have further members that aren't given here. A pair of members is compared in the methods that have both. The methods disagree on it if two put it in opposite orders, each by more than any stated margin, and it's otherwise too close to tell if one is within that margin. Signs are counted likewise. A percentage is null where the mean size is within the margin. Agreement between methods doesn't show that they're right.", "quantities": [{"quantity": "the threshold at 0 K of dissociative attachment, with the electron on what is lost, in eV", "methods_and_checks": ["A threshold is the least energy that an electron has to bring for the parts at rest, with no barrier or resonance calculated, and a negative one means that the step gives out energy. Single points in PySCF, in a triple-zeta basis with diffuse functions (quadruple zeta for CCSD(T)), on ωB97X-D3(BJ) structures, with a shared spin–orbit shift and, unless the value is vertical, zero-point energy. A member may never have been made. Each ion has the lowest form that any start reached. Other isomers weren't searched for, and may lie lower. Thresholds of attachment aren't checked against measurements."], "members": [{"member": "e⁻ + PH → P + H⁻", "ωB97M-V": 2.34, "PBE0-D3(BJ)": 2.47, "r²SCAN-D4": 2.43, "B2GP-PLYP-D3(BJ)": 2.48, "CCSD(T)": 2.26}, {"member": "e⁻ + PHCl → PCl + H⁻", "ωB97M-V": 2.32, "PBE0-D3(BJ)": 2.38, "r²SCAN-D4": 2.31, "B2GP-PLYP-D3(BJ)": 2.45, "CCSD(T)": 2.3}, {"member": "e⁻ + PHCl2 → PCl2 + H⁻", "ωB97M-V": 2.3, "PBE0-D3(BJ)": 2.32, "r²SCAN-D4": 2.21, "B2GP-PLYP-D3(BJ)": 2.44, "CCSD(T)": 2.34}], "agreement": {"margin": 0.05, "all methods": {"on_each_member's_sign": {"agree": 3, "disagree": 0}, "on_each_pair's_order": {"agree": 0, "disagree": 1, "too_close_to_tell": 2}}, "PBE0-D3(BJ) against ωB97M-V": {"on_each_member's_sign": {"agree": 3, "disagree": 0}, "on_each_pair's_order": {"agree": 0, "disagree": 0, "too_close_to_tell": 3}, "mean_difference": 0.07, "mean_absolute_difference_as_percent_of_the_mean_size": 3.0, "mean_absolute_difference_in_changes_between_members_as_percent_of_their_mean_size": null}, "r²SCAN-D4 against ωB97M-V": {"on_each_member's_sign": {"agree": 3, "disagree": 0}, "on_each_pair's_order": {"agree": 0, "disagree": 0, "too_close_to_tell": 3}, "mean_difference": -0.00333, "mean_absolute_difference_as_percent_of_the_mean_size": 2.7, "mean_absolute_difference_in_changes_between_members_as_percent_of_their_mean_size": null}, "B2GP-PLYP-D3(BJ) against ωB97M-V": {"on_each_member's_sign": {"agree": 3, "disagree": 0}, "on_each_pair's_order": {"agree": 0, "disagree": 0, "too_close_to_tell": 3}, "mean_difference": 0.137, "mean_absolute_difference_as_percent_of_the_mean_size": 5.9, "mean_absolute_difference_in_changes_between_members_as_percent_of_their_mean_size": null}, "CCSD(T) against ωB97M-V": {"on_each_member's_sign": {"agree": 3, "disagree": 0}, "on_each_pair's_order": {"agree": 0, "disagree": 0, "too_close_to_tell": 3}, "mean_difference": -0.02, "mean_absolute_difference_as_percent_of_the_mean_size": 2.0, "mean_absolute_difference_in_changes_between_members_as_percent_of_their_mean_size": null}}}, {"quantity": "the threshold at 0 K of dissociative ionisation, in eV", "methods_and_checks": ["A threshold is the least energy that an electron has to bring for the parts at rest, with no barrier or resonance calculated, and a negative one means that the step gives out energy. Single points in PySCF, in a triple-zeta basis with diffuse functions (quadruple zeta for CCSD(T)), on ωB97X-D3(BJ) structures, with a shared spin–orbit shift and, unless the value is vertical, zero-point energy. A member may never have been made. Each ion has the lowest form that any start reached. Other isomers weren't searched for, and may lie lower. The check that follows covers only the members that are marked as within it. On 16 measured thresholds of dissociative ionisation (of halomethanes, three hydrides and three carbonyls), ωB97M-V is off by a mean of 0.25 eV (2.1%), which passes the limit of 3% that was set beforehand, as do its trends."], "members": [{"member": "e⁻ + PH → P⁺ + H + 2 e⁻", "ωB97M-V": 13.35, "PBE0-D3(BJ)": 13.57, "r²SCAN-D4": 13.72, "B2GP-PLYP-D3(BJ)": 13.33, "CCSD(T)": 13.47}, {"member": "e⁻ + PHCl → PCl⁺ + H + 2 e⁻", "ωB97M-V": 12.11, "PBE0-D3(BJ)": 12.23, "r²SCAN-D4": 12.3, "B2GP-PLYP-D3(BJ)": 12.11, "CCSD(T)": 12.2}, {"member": "e⁻ + PHCl2 → PCl2⁺ + H + 2 e⁻", "ωB97M-V": 11.56, "PBE0-D3(BJ)": 11.6, "r²SCAN-D4": 11.58, "B2GP-PLYP-D3(BJ)": 11.55, "CCSD(T)": 11.65}], "agreement": {"margin": 0.05, "all methods": {"on_each_member's_sign": {"agree": 3, "disagree": 0}, "on_each_pair's_order": {"agree": 3, "disagree": 0}}, "PBE0-D3(BJ) against ωB97M-V": {"on_each_member's_sign": {"agree": 3, "disagree": 0}, "on_each_pair's_order": {"agree": 3, "disagree": 0}, "mean_difference": 0.127, "mean_absolute_difference_as_percent_of_the_mean_size": 1.0, "mean_absolute_difference_in_changes_between_members_as_percent_of_their_mean_size": 10.1}, "r²SCAN-D4 against ωB97M-V": {"on_each_member's_sign": {"agree": 3, "disagree": 0}, "on_each_pair's_order": {"agree": 3, "disagree": 0}, "mean_difference": 0.193, "mean_absolute_difference_as_percent_of_the_mean_size": 1.6, "mean_absolute_difference_in_changes_between_members_as_percent_of_their_mean_size": 19.6}, "B2GP-PLYP-D3(BJ) against ωB97M-V": {"on_each_member's_sign": {"agree": 3, "disagree": 0}, "on_each_pair's_order": {"agree": 3, "disagree": 0}, "mean_difference": -0.01, "mean_absolute_difference_as_percent_of_the_mean_size": 0.1, "mean_absolute_difference_in_changes_between_members_as_percent_of_their_mean_size": 1.1}, "CCSD(T) against ωB97M-V": {"on_each_member's_sign": {"agree": 3, "disagree": 0}, "on_each_pair's_order": {"agree": 3, "disagree": 0}, "mean_difference": 0.1, "mean_absolute_difference_as_percent_of_the_mean_size": 0.8, "mean_absolute_difference_in_changes_between_members_as_percent_of_their_mean_size": 1.7}}}, {"quantity": "the threshold at 0 K of dissociative attachment, with the electron on what remains, in eV", "methods_and_checks": ["A threshold is the least energy that an electron has to bring for the parts at rest, with no barrier or resonance calculated, and a negative one means that the step gives out energy. Single points in PySCF, in a triple-zeta basis with diffuse functions (quadruple zeta for CCSD(T)), on ωB97X-D3(BJ) structures, with a shared spin–orbit shift and, unless the value is vertical, zero-point energy. A member may never have been made. Each ion has the lowest form that any start reached. Other isomers weren't searched for, and may lie lower. Thresholds of attachment aren't checked against measurements."], "members": [{"member": "e⁻ + PH → P⁻ + H", "ωB97M-V": 2.32, "PBE0-D3(BJ)": 2.29, "r²SCAN-D4": 2.34, "B2GP-PLYP-D3(BJ)": 2.33, "CCSD(T)": 2.31}, {"member": "e⁻ + PHCl → PCl⁻ + H", "ωB97M-V": 1.9, "PBE0-D3(BJ)": 1.88, "r²SCAN-D4": 1.93, "B2GP-PLYP-D3(BJ)": 1.88, "CCSD(T)": 1.88}, {"member": "e⁻ + PHCl2 → PCl2⁻ + H", "ωB97M-V": 1.44, "PBE0-D3(BJ)": 1.42, "r²SCAN-D4": 1.47, "B2GP-PLYP-D3(BJ)": 1.42, "CCSD(T)": 1.43}], "agreement": {"margin": 0.05, "all methods": {"on_each_member's_sign": {"agree": 3, "disagree": 0}, "on_each_pair's_order": {"agree": 3, "disagree": 0}}, "PBE0-D3(BJ) against ωB97M-V": {"on_each_member's_sign": {"agree": 3, "disagree": 0}, "on_each_pair's_order": {"agree": 3, "disagree": 0}, "mean_difference": -0.0233, "mean_absolute_difference_as_percent_of_the_mean_size": 1.2, "mean_absolute_difference_in_changes_between_members_as_percent_of_their_mean_size": 1.1}, "r²SCAN-D4 against ωB97M-V": {"on_each_member's_sign": {"agree": 3, "disagree": 0}, "on_each_pair's_order": {"agree": 3, "disagree": 0}, "mean_difference": 0.0267, "mean_absolute_difference_as_percent_of_the_mean_size": 1.4, "mean_absolute_difference_in_changes_between_members_as_percent_of_their_mean_size": 1.1}, "B2GP-PLYP-D3(BJ) against ωB97M-V": {"on_each_member's_sign": {"agree": 3, "disagree": 0}, "on_each_pair's_order": {"agree": 3, "disagree": 0}, "mean_difference": -0.01, "mean_absolute_difference_as_percent_of_the_mean_size": 0.9, "mean_absolute_difference_in_changes_between_members_as_percent_of_their_mean_size": 3.4}, "CCSD(T) against ωB97M-V": {"on_each_member's_sign": {"agree": 3, "disagree": 0}, "on_each_pair's_order": {"agree": 3, "disagree": 0}, "mean_difference": -0.0133, "mean_absolute_difference_as_percent_of_the_mean_size": 0.7, "mean_absolute_difference_in_changes_between_members_as_percent_of_their_mean_size": 1.1}}}]}